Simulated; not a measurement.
{"formula": "Ag8SiS6", "space_group": "Pna2_1", "property": "an insulator's quasiparticle gap, with spin–orbit coupling", "method": {"name": "G₀W₀ with spin–orbit coupling, starting from the crystal as relaxed in r²SCAN", "program": "dft", "run_in": "G₀W₀ with spin–orbit coupling", "as_run": ["G₀W₀ from r²SCAN, by the DFT code, on the structure that r²SCAN relaxed in the DFT code, with the screening's full dependence on frequency and without phonons. Each band edge is then moved as spin–orbit coupling moves it in r²SCAN."], "by_quantity": ["band gap, least direct gap: G₀W₀ from r²SCAN, plus r²SCAN's shift by spin–orbit coupling"], "in_general": "One step of many-body perturbation theory corrects the band edges, usually r²SCAN's. With elements beyond Ni, each then moves as spin–orbit coupling moves it in r²SCAN. Excitons and phonons are left out. On 23 heavy-atom crystals it missed measured gaps by 0.2 eV on average and 0.9 at worst, mostly too wide. Beyond those, CsF's was 0.8 too narrow. Those tests extrapolated the basis, where this calculation takes the DFT code's correction for it, and their errors needn't hold where compact d or f levels form a band edge. The DFT code calculates the quasiparticle levels, and r²SCAN's with and without the coupling. Our own scripts extrapolate the first in k-points, apply the DFT code's correction for the incomplete basis, interpolate them onto the crystal's denser bands, and add the coupling's effect.", "caveats": ["No parameter was fitted to measurement, but r²SCAN is G₀W₀'s usual start here because it came nearest to measured gaps in tests, which may have included this crystal."]}, "notes": ["G₀W₀ from r²SCAN, by the DFT code, on the structure that r²SCAN relaxed in the DFT code, with the screening's full dependence on frequency and without phonons. Each band edge is then moved as spin–orbit coupling moves it in r²SCAN."], "caution": "Some of these results are doubtful; see the notes after them.", "values": {"band_gap_by_G₀W₀_plus_r²SCAN's_shift_by_spin–orbit_coupling_in_eV": 1.8, "least_direct_gap_by_G₀W₀_plus_r²SCAN's_shift_by_spin–orbit_coupling_in_eV": 1.8, "excess_of_the_least_direct_gap_over_the_band_gap_by_G₀W₀_plus_r²SCAN's_shift_by_spin–orbit_coupling_in_eV": 0}, "structure": {"cell": {"a": 15.084, "b": 7.463, "c": 10.571}, "sites": [["Ag", "4a", 0.0125, 0.0155, 0], ["Ag", "4a", 0.0611, 0.2333, 0.2249], ["Ag", "4a", 0.0684, 0.5717, 0.9063], ["Ag", "4a", 0.0888, 0.607, 0.5813], ["Ag", "4a", 0.1325, 0.2682, 0.7569], ["Ag", "4a", 0.2243, 1.0028, 0.9708], ["Ag", "4a", 0.2308, 0.8765, 0.5767], ["Ag", "4a", 0.2404, 0.6299, 0.7915], ["Si", "4a", 0.1233, 0.732, 0.2378], ["S", "4a", 0.0075, 0.7275, 0.1214], ["S", "4a", 0.1137, 0.8259, 0.7559], ["S", "4a", 0.1214, 0.502, 0.3589], ["S", "4a", 0.1204, 0.269, -0.0058], ["S", "4a", 0.1275, 0.9642, 0.3579], ["S", "4a", 0.236, 0.728, 0.1166]], "relaxed_in": "r²SCAN", "starting_structure": "a measured one from the Crystallography Open Database"}, "notes_on_the_results": {"notes": ["Band gap in G₀W₀, with spin–orbit coupling: 1.80 eV, direct, at Γ. Without the coupling the band gap is 1.82 eV. The steps and the error that follow are of that gap.", "In r²SCAN, G₀W₀'s two edge states lie 1.08 eV apart. With bare exact exchange in place of r²SCAN's exchange and correlation they would lie 7.5 eV apart, so screening takes back 5.6 eV. The quasiparticles' weights Z are 0.76 at the top and 0.78 at the bottom.", "Convergence: 4 k-points, with the screening and the empty bands cut off at 100 eV, give an unconverged 1.52 eV between the final edge states. Extrapolating the mesh, from 2 and 4 points, changes that by +0.06 eV. The DFT code's own correction for the incomplete basis, taken from two further runs on that finer mesh, one without it and one with it and with the program's own choice of bands and screening cutoff, changes those states' separation by +0.24 eV. The numerical error is about ±0.26 eV, mostly from the basis. That error's share from the basis isn't measured for this crystal, but is taken as 40% of the correction, and at least 0.25 eV.", "The compact d levels of Ag converge very slowly with the basis in GW, so where they form a band edge, the gap rests on the DFT code's correction for that basis, and may be off by a few tenths of an eV."], "on_the_method": {"caveats": ["The compact d levels of Ag converge very slowly with the basis in GW, so where they form a band edge, the gap rests on the DFT code's correction for that basis, and may be off by a few tenths of an eV.", "The numerical error is about ±0.26 eV, mostly from the basis. That error's share from the basis isn't measured for this crystal, but is taken as 40% of the correction, and at least 0.25 eV."], "uncertainty_of_the_calculation": {"band gap": "0.26 eV"}}}, "run_times": {"this_calculation": ["G₀W₀@r²SCAN quasiparticle energies with their ground state (60 atoms, 2 k-points, 3,086 bands, 100 eV screening cutoff): 2.6 min on 16 vCPUs (AMD EPYC).", "G₀W₀@r²SCAN quasiparticle energies with their ground state (60 atoms, 4 k-points, 3,086 bands, 100 eV screening cutoff): 3.4 min on 60 vCPUs (AMD EPYC).", "G₀W₀@r²SCAN quasiparticle energies without the basis correction, with their ground state (60 atoms, 4 k-points, 3,086 bands, 100 eV screening cutoff): 5.0 min on 16 vCPUs (Intel Xeon).", "G₀W₀@r²SCAN quasiparticle energies with the basis correction, with their ground state (60 atoms, 4 k-points, 1,899 bands, 101 eV screening cutoff): 4.3 min on 16 vCPUs (Intel Xeon).", "r²SCAN+SOC single point with band energies (60 atoms, 12 k-points, with a search for the band edges over many further k-points): 3.1 min on 16 vCPUs (AMD EPYC).", "Together these used 7.5 vCPU-hours."]}}